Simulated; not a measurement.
{"formula": "Na4ReO4N", "space_group": "I4", "property": "band gap", "method": {"name": "HSE06, without phonons or spin–orbit coupling, but for the values that name the coupling", "program": "dft"}, "notes": ["The change that spin–orbit coupling makes to the gap is from HSE06 made self-consistent with it.", "Coordinates of k are in the reciprocal axes of the conventional cell."], "values": {"band_gap_eV": 4.05, "gap_type": "direct", "valence_top_at": "zone-boundary point k = (1, 0, 0)", "conduction_bottom_at": "zone-boundary point k = (1, 0, 0)", "least_direct_gap_eV": 4.05, "band_gap_with_spin_orbit_eV": 4.0, "least_direct_gap_with_spin_orbit_eV": 4.0}, "structure": {"cell": {"a": 7.193, "c": 4.845}, "sites": [["Na", "8c", 0.0989, 0.305, 0], ["Re", "2a", 0, 0, 0.5594], ["O", "8c", 0.078, 0.2452, 0.4786], ["N", "2a", 0, 0, 0.9131]], "relaxed_in": "r²SCAN", "starting_structure": "a calculated one, made by putting other elements into a structure from the Materials Project or the Crystallography Open Database and relaxing it with the learned potential PET-OMat"}, "ground_state": {"method": "r²SCAN", "program": "dft", "energy_above_hull_meV_per_atom": 0, "band_gap_eV": 2.97, "band_gap_with_spin_orbit_eV": 2.92, "magnetic_order": "none"}, "notes_on_the_results": {"on_the_method": {"known_error": "In our tests on 35 oxides of early transition metals to which it gave over 4 eV, HSE06's gap was always wider than the measured one, mostly an edge of absorption, by 1.0 eV on average."}}, "run_times": {"this_property": ["HSE06 single point with band energies, 2 runs (10 atoms): 10 s (45 k-points, bands at 3 k-points) and 20 s (5×5×5 k-mesh, bands at 4 k-points) on 16 vCPUs (AMD EPYC).", "HSE06+SOC single point with band energies (10 atoms, 45 k-points, bands at 3 k-points): 54 s on 16 vCPUs (AMD EPYC).", "Together these used 22 vCPU-minutes."]}}